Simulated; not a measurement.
{"step": "SiCl2OCH(CH2N(CH3)2)(CH3)* → dmap* + SiCl2*", "abbreviations": {"dmap": "1-dimethylamino-2-propoxide, C5H12NO"}, "face": "NiSi(010)", "about": "Part of a network of reactions for the thermal atomic layer deposition of NiSi on itself. The slab was cut from the crystal at rev-vdW-DF2's lattice (a = 5.156, b = 3.364, c = 5.600 Å), and is 6.7 Å thick, with its lowest 40% of atoms held and Ni and Si outermost. In rev-vdW-DF2 its surface energy is 16% above that of the lowest face that was tried, (111), at chemical potentials midway between those of the film's equilibria with its two neighbouring solids. In rev-vdW-DF2's tests of this slab with Cl, CO and an adatom, a finer k-mesh than the energies' moved an energy of adsorption by up to 0.01 eV (0.9%), a wider cell (where the site was the same) by 0.05 eV (3.9%), and more held layers by 0.03 eV (2.3%), where the percentages are of those energies' mean size. Large adsorbates in the wide cell also shift the top atoms sideways, by up to 0.5 Å, which those tests don't cover. ", "method": "Plane-wave PAW DFT in our DFT code. rev-vdW-DF2 made the structures and vibrations, from starts that learned potentials proposed, and r²SCAN+rVV10, optB88-vdW and RPBE are single points on those structures. optB88-vdW is close kin to rev-vdW-DF2, so their agreement shows little, and RPBE has no dispersion, so it binds large fragments too weakly. A star marks what is adsorbed. Each fragment is alone in its cell on a clean face, where a film that grows is crowded and rough. Energies are electronic, with no zero-point energy unless they say so. The slab is Ni60Si60, with its lowest 48 atoms held, in a cell of 1.73 nm² by 25 Å, with a dipole correction. Its k-mesh is 2×2 shifted for structures and 3×3 shifted for energies, which are extrapolated from a Gaussian smearing of 0.2 eV. Each energy had a search for lower electronic states. rev-vdW-DF2's also tested for a magnet, and the other methods have spin only where it found one. Wavenumbers are with the slab held still, so by the reduced mass the stretch of a bond to one of its atoms is too low, by up to about half where that atom is much the lighter. Reactants and products are each at their lowest found, and apart, from runs that aren't among those timed here. Atoms count as bonded within 1.22 times the sum of their covalent radii plus 0.1 Å, and hollows of different stacking aren't told apart.", "search": "The learned potential PET-MAD began 18 scans and 40 guesses with the bonds half made, and refined the lowest, which it also tried at 24 other places. Another learned potential climbed from 32 copies of the lowest tops. DFT tried 4 of the lowest paths, and a lower one may exist. Moves between sites and conformers are taken to be faster than the step. One calculator jumped between all these structures, which is the likely cause of any warning on its trajectory's energy.", "known_errors": ["Against 15 barriers of small molecules on Ru, Rh, Ir and NiAl, derived from measurements (three are those of functionals that match molecular beams, one of them RPBE), the mean absolute error was 0.41 eV (46% of the mean size) in rev-vdW-DF2, 0.50 (55%) in r²SCAN+rVV10, 0.35 (39%) in optB88-vdW and 0.16 (18%) in RPBE. On average rev-vdW-DF2 put the 7 from the gas 0.56 eV (77%) too low, the 5 splittings on the surface 0.29 eV (31%) too low and the 3 recombinations 0.28 eV (22%) too high. In rev-vdW-DF2, 29 differences between them of over 0.2 eV (0.87 on average) were 58% off, and 86% had the right sign. So rev-vdW-DF2 missed our pass mark (0.2 eV and 25%, with differences under 50% off and 85% right in sign). RPBE met it. Trends between faces are barely tested. No measured case had a halogen, a precursor or a large ligand, or was on Mo or a silicide.", "A random 162 steps were searched again on PET-MAD alone, about three times as hard and from another seed. In rev-vdW-DF2 its top was over 0.1 eV lower (about 14% of a typical barrier) in 24, and that much higher in 11. Only 10 of the lower ones were converged saddles that lead to the products, and those were at most 0.5 eV lower.", "As a test of the program alone, VASP made r²SCAN+rVV10 single points on the same structures for 1099 steps of smaller fragments without spin. Its barriers differed from our DFT code's by a mean 0.004 eV (0.6% of their mean size), and by at most 0.03."], "outcome": "The top is a saddle that was converged on DFT's forces, with a negative curvature along its mode. DFT relaxations from its two sides gave the structures before and after it. Those could stop at 0.05 eV/Å, so either may be a shelf and no true minimum.", "top_above_the_reactants_eV": {"rev-vdW-DF2": 0.61, "r²SCAN+rVV10": 0.73, "optB88-vdW": 0.51}, "reaction_energy_eV": {"rev-vdW-DF2": -0.24, "r²SCAN+rVV10": -0.43, "optB88-vdW": -0.29, "signs": "too near zero to tell"}, "rates": {"about": "By transition-state theory, at kT/h over the highest in free energy of the top and the two sides, with no tunnelling, diffusion or count of equivalent paths. Where two fragments meet, a constant is per site, and is to be multiplied by both coverages. The adsorbate's atoms vibrate harmonically on a rigid slab, with imaginary modes and those under 50 cm⁻¹ raised to that, which understates the entropy of what is loosely bound.", "°C": [200, 300, 400], "forward": {"rev-vdW-DF2_zero_point_change_to_the_top_eV": -0.05, "rev-vdW-DF2_prefactor_over_the_top_at_300_°C_per_s": "1.6e+13", "log10_rate_constant_per_s": {"rev-vdW-DF2": [7.2, 8.3, 9.1], "r²SCAN+rVV10": [5.9, 7.2, 8.1], "optB88-vdW": [8.2, 9.1, 9.8], "RPBE": [4.8, 6.3, 7.4], "range": [3.4, 2.8, 2.4], "range_without_RPBE": [2.3, 1.9, 1.7]}}, "backward": {"rev-vdW-DF2_zero_point_change_to_the_top_eV": -0.03, "rev-vdW-DF2_prefactor_over_the_top_at_300_°C_per_s": "6.0e+12", "log10_rate_constant_per_s": {"rev-vdW-DF2": [4.1, 5.6, 6.7], "r²SCAN+rVV10": [0.7, 2.9, 4.4], "optB88-vdW": [4.5, 6.0, 7.0], "RPBE": [4.2, 5.7, 6.8], "range": [3.8, 3.1, 2.6], "range_without_RPBE": [3.8, 3.1, 2.6]}}}, "in_rev-vdW-DF2": {"apart": {"SiCl2OCH(CH2N(CH3)2)(CH3)*": "N to 1 Si; O to 1 Si; Si to 1 Si", "dmap*": "O to 1 Si; N to 1 Si", "SiCl2*": "Cl to 1 Ni; Si to 2 Si"}, "along_the_path": {"before": {"eV_against_the_top_on_the_structures_mesh": -0.19, "parting_O19–Si20_Å": 1.85, "bonded": "N to 1 Si; O to 1 Si; Si to 1 Ni and 1 Si"}, "top": {"eV_against_the_top_on_the_structures_mesh": 0.0, "parting_O19–Si20_Å": 2.91, "bonded": "N to 1 Si; O to 1 Si; Si to 1 Ni"}, "after": {"eV_against_the_top_on_the_structures_mesh": -0.23, "parting_O19–Si20_Å": 3.54, "bonded": "N to 1 Si; O to 1 Si; Si to 1 Ni and 1 Si"}}, "at_the_top": {"bonds_to_the_slab_Å": {"N10–Si(s)": [2.1], "O19–Si(s)": [1.7], "Si20–Ni(s)": [2.14]}, "own_bonds_Å": {"C1–C5": 1.52, "C5–C7": 1.53, "C7–N10": 1.5, "N10–C11": 1.5, "N10–C15": 1.49, "C5–O19": 1.42, "Si20–Cl21": 2.1, "Si20–Cl22": 2.09}, "bader_charge_e": -0.72, "bader_charges_e": {"C1": 0.02, "C5": 0.51, "C7": 0.27, "N10": -1.09, "C11": 0.26, "C15": 0.26, "O19": -1.35, "Si20": 1.56, "Cl21": -0.73, "Cl22": -0.73}, "work_function_eV": {"clean": 5.02, "with_it": 4.25}, "d_band_centre_of_the_bonded_atoms_when_clean_eV": -1.77, "largest_move_of_a_slab_atom_Å": 0.23, "wavenumbers_cm-1": "9i 20 52 80 93 100 103 115 131 141 174 181 203 231 235 252 267 286 312 335 380 460 480 499 507 543 596 810 856 888 917 960 982 1034 1066 1095 1124 1135 1167 1196 1234 1280 1302 1350 1362 1374 1399 1401 1413 1422 1431 1432 1437 1443 2648 2916 2922 2931 2940 2979 3001 3010 3014 3016 3025 3030", "structure_Å": "C1 0.00 0.00 3.27; H2 0.56 0.83 2.81; H3 -0.61 0.41 4.09; H4 0.72 -0.72 3.68; C5 -0.89 -0.66 2.23; H6 -0.24 -1.03 1.39; C7 -1.54 -1.91 2.84; H8 -0.77 -2.69 2.87; H9 -1.86 -1.69 3.88; N10 -2.74 -2.50 2.15; C11 -2.96 -3.85 2.75; H12 -3.08 -3.74 3.84; H13 -3.87 -4.29 2.32; H14 -2.10 -4.50 2.53; C15 -3.95 -1.68 2.45; H16 -4.03 -1.56 3.55; H17 -3.87 -0.69 1.99; H18 -4.84 -2.20 2.07; O19 -1.80 0.29 1.70; Si20 -3.13 2.85 2.10; Cl21 -4.36 2.11 3.63; Cl22 -1.45 3.49 3.16; Si(s) -2.39 -2.89 0.11; Si(s) -2.26 0.52 0.08; Ni(s) -3.25 2.63 -0.03"}}, "notes": ["Whatever has over nine atoms other than H is in a wider cell than the rest. Each energy is taken against its own cell's clean slab."], "doubts": ["Some of these results are doubtful; see the notes after them."], "notes_on_the_results": {"doubts": ["SiCl2OCH(CH2N(CH3)2)(CH3)* moves distant atoms of the slab by up to 0.41 Å, so its energy may include a change of the face itself."]}, "run_times": ["a search for a fragment's poses with the learned potential PET-MAD (142 atoms): 1,279 s on 16 vCPUs (AMD EPYC).", "a search for a step's saddles with the learned potential PET-MAD (142 atoms): 2,203 s on 16 vCPUs (AMD EPYC).", "rev-vdW-DF2 search for a saddle and its ends in our DFT code, with the learned potential PET-MAD choosing the steps, 2 runs (142 atoms): 1,451 to 1,951 s each on 16 vCPUs (AMD EPYC, Intel Xeon).", "rev-vdW-DF2 relaxation of a slab in our DFT code (120 atoms): 128 s on 16 vCPUs (Intel Xeon).", "rev-vdW-DF2 single point on a slab in our DFT code, with a search for lower electronic states, 3 runs (120 to 142 atoms): 95 to 746 s each on 16 vCPUs (AMD EPYC, Intel Xeon).", "r²SCAN+rVV10 single point on a slab in our DFT code, with a search for lower electronic states, 2 runs (120 to 142 atoms): 338 to 472 s each on 16 vCPUs (AMD EPYC, Intel Xeon).", "optB88-vdW single point on a slab in our DFT code, with a search for lower electronic states, 2 runs (120 to 142 atoms): 103 to 124 s each on 16 vCPUs (AMD EPYC).", "RPBE single point on a slab in our DFT code, with a search for lower electronic states, 2 runs (120 to 142 atoms): 77 to 119 s each on 16 vCPUs (AMD EPYC, Intel Xeon).", "searches for saddles and their ends with a learned potential, and not DFT (142 atoms): 32 s on one shared H100.", "rev-vdW-DF2 force constants of an adsorbate by finite differences in our DFT code, 4 runs (142 atoms): 1,439 to 1,897 s each on 16 vCPUs (Intel Xeon)."]}